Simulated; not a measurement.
{"material": "amorphous Si₉₅Al₅ oxynitride with 85% N", "family": "silicate glasses and oxynitrides", "design": {"base": "Si", "second": "Al", "second_percent": 5, "third": null, "third_percent": 0, "fourth": null, "fourth_percent": 0, "nitrogen": 85}, "nominal_atomic_percent": {"Al": 2.1, "N": 49.37, "O": 8.71, "Si": 39.82}, "method": "One cell of this glass, which learned potentials quenched from the melt and DFT then relaxed. One cell's values scatter about the glass's. Springs kept the hot anions from pairing. So fast a quench leaves more disorder than a real glass has, and the composition may really crystallise or unmix. VASP then calculated the cells in r²SCAN+rVV10 at one k-point, without spin. A cell counts as relaxed if no force is over 0.15 eV/Å. A learned potential proposes how the ions follow a strain or a field, and directions in which it slides are pinned. That can leave one cell's modulus a fifth too high. The moduli are Voigt's averages, an upper bound. Neighbours are counted within 1.32 times the cation's usual distance to its three nearest anions, and their means are over the cations. The mean bond length averages each kind of bond's median. The formation energy is from the elements' crystals and molecules, whose runs had their own cutoff and k-meshes, with no correction. The electrons' responses are plain r²SCAN's. The spectrum is of independent electrons on a finer mesh, with the empty bands raised by HSE06's shift. Tauc's line is fitted where α is 30,000 to 200,000 per cm, and no gap is given where it ends well below the cells' lowest transitions. The index is at 633 nm, from ε∞ in a finite field, with that spectrum's dispersion.", "check_against_measurements": {"summary": "Against measurements on dense films and bulk glasses of oxides and oxynitrides, this method's mean error, and its root-mean-square error in a change, were: density 1% low and 5% (45 cases); Young's modulus 18% low and 21% (29 cases); index 1% high and 3% (34 cases); dielectric constant κ 3% low and 37% (76 cases); Tauc gap 13% low and 23% (31 cases, and 1 with no value). Over amorphous materials of all sorts, they were 1% high and 2% for 50 bond lengths, and 1% high and 13% for 53 coordination numbers. No formation energy or thermal conductivity was compared.", "properties": {"density": {"bar": "met", "least_change_taken_as_resolved": "12%"}, "Young's modulus": {"bar": "missed, with an error in a change of 21% (23% among films), against a bar of 11% and 64% for predicting no change", "least_change_taken_as_resolved": "26%"}, "refractive index": {"bar": "missed, with an error in a change of 4.1% among films, against a bar of 3.5% and 19% for predicting no change", "least_change_taken_as_resolved": "7%"}, "dielectric constant κ": {"bar": "missed, with an error in a change of 37% (45% among films), against a bar of 15% and 90% for predicting no change", "least_change_taken_as_resolved": "57%"}, "Tauc gap": {"bar": "missed, with an error in a change of 23%, against a bar of 9% and 39% for predicting no change", "least_change_taken_as_resolved": "26%"}, "mean bond length": {"bar": "missed, with an error in a change of 2.7% among films, against a bar of 2% and 22% for predicting no change", "least_change_taken_as_resolved": "4%"}, "mean coordination number": {"bar": "missed, with an error in a change of 13% (15% among films), against a bar of 10% and 69% for predicting no change", "least_change_taken_as_resolved": "17%"}}}, "atoms_in_the_cell": {"Al": 2, "N": 48, "O": 9, "Si": 39}, "density_g_per_cm3": 3.019, "youngs_modulus_gpa": 244.96, "mean_coordination": 4.049, "mean_bond_length_angstrom": 1.74, "formation_energy_ev_per_atom": -1.319, "bulk_modulus_gpa": 161.651, "shear_modulus_gpa": 98.185, "failures": [], "structure_from_the_learned_potential": {"cubic_cell_side_angstrom": 10.275, "positions_angstrom": {"Al": [[3.003, 3.553, 8.407], [4.78, 0.705, 6.877]], "N": [[3.313, 3.551, 1.853], [4.409, 5.985, 0.861], [7.121, 1.914, 9.626], [3.065, 0.729, 5.912], [3.101, 6.312, 6.316], [0.593, 5.44, 1.376], [9.336, 8.805, 4.388], [8.927, 2.658, 7.443], [0.646, 9.895, 5.836], [6.755, 4.316, 8.475], [6.179, 3.798, 0.831], [5.206, 4.612, 3.4], [9.869, 1.648, 9.912], [3.529, 3.527, 6.684], [9.231, 1.431, 4.264], [3.95, 5.119, 8.544], [1.949, 6.722, 9.247], [4.359, 9.815, 3.417], [3.744, 2.783, 4.279], [8.17, 1.56, 1.786], [1.448, 2.627, 8.117], [0.128, 9.918, 1.297], [6.131, 2.001, 2.817], [5.565, 8.46, 1.689], [0.059, 6.475, 4.073], [1.494, 7.678, 1.728], [2.578, 5.697, 3.623], [8.657, 5.111, 5.882], [2.364, 1.651, 0.161], [7.035, 2.651, 4.94], [5.82, 5.362, 6.132], [8.044, 0.221, 6.357], [2.201, 8.375, 4.468], [1.014, 2.893, 5.332], [7.1, 6.518, 0.087], [2.806, 8.649, 7.393], [2.111, 0.629, 2.903], [5.527, 9.322, 7.054], [8.419, 6.204, 8.029], [7.481, 6.421, 3.894], [9.173, 4.02, 3.245], [4.837, 7.194, 4.275], [8.819, 4.056, 0.081], [0.484, 7.29, 6.665], [4.656, 7.741, 9.37], [5.107, 0.892, 0.806], [6.022, 1.96, 7.157], [0.548, 2.613, 2.118]], "O": [[3.094, 9.51, 0.893], [7.578, 7.872, 6.152], [1.251, 0.065, 8.441], [6.829, 9.078, 3.97], [4.431, 2.617, 9.184], [7.709, 8.719, 8.648], [9.699, 7.438, 10.0], [4.017, 0.251, 8.592], [0.506, 4.794, 7.378]], "Si": [[1.16, 6.335, 2.771], [9.684, 1.077, 1.225], [7.24, 4.782, 10.122], [7.573, 1.902, 6.434], [3.616, 6.346, 9.612], [9.722, 5.958, 6.959], [3.182, 6.955, 4.713], [2.225, 2.096, 1.834], [8.254, 7.311, 9.289], [2.007, 7.134, 7.466], [4.794, 4.451, 1.497], [5.589, 7.253, 0.504], [6.572, 1.98, 1.084], [4.33, 8.851, 8.158], [8.935, 5.464, 4.225], [7.306, 5.233, 7.077], [5.434, 8.519, 3.416], [2.743, 2.513, 5.624], [1.852, 10.015, 6.97], [1.106, 1.441, 9.254], [4.195, 5.102, 6.854], [6.039, 2.76, 8.617], [4.507, 9.831, 1.672], [1.609, 9.431, 1.724], [5.513, 2.9, 4.065], [7.219, 9.149, 7.12], [0.495, 8.113, 5.072], [8.662, 2.608, 9.249], [9.391, 0.027, 5.259], [9.843, 4.098, 1.531], [3.936, 1.203, 9.94], [0.285, 3.213, 7.0], [5.92, 5.882, 4.449], [0.82, 6.864, 0.317], [2.863, 10.057, 4.21], [7.877, 8.001, 4.547], [3.418, 4.257, 3.441], [7.746, 1.972, 3.434], [0.011, 2.712, 3.883]]}}, "structure_relaxed_by_dft": {"cubic_cell_side_angstrom": 10.263, "positions_angstrom": {"Al": [[3.002, 3.534, 8.397], [4.776, 0.717, 6.855]], "N": [[3.296, 3.547, 1.845], [4.413, 5.986, 0.86], [7.113, 1.923, 9.617], [3.054, 0.727, 5.903], [3.104, 6.305, 6.3], [0.61, 5.441, 1.365], [9.326, 8.797, 4.39], [8.917, 2.657, 7.438], [0.654, 9.878, 5.828], [6.744, 4.323, 8.475], [6.174, 3.79, 0.85], [5.199, 4.598, 3.399], [9.859, 1.658, 9.907], [3.532, 3.509, 6.673], [9.209, 1.417, 4.257], [3.936, 5.104, 8.537], [1.953, 6.715, 9.237], [4.348, 9.805, 3.416], [3.725, 2.779, 4.272], [8.147, 1.539, 1.799], [1.453, 2.606, 8.087], [0.121, 9.91, 1.292], [6.082, 1.957, 2.804], [5.561, 8.459, 1.688], [0.078, 6.499, 4.069], [1.495, 7.68, 1.724], [2.581, 5.695, 3.613], [8.657, 5.121, 5.876], [2.356, 1.652, 0.151], [7.025, 2.614, 4.917], [5.818, 5.348, 6.123], [8.04, 0.218, 6.36], [2.206, 8.37, 4.462], [0.994, 2.893, 5.32], [7.1, 6.518, 0.103], [2.804, 8.632, 7.384], [2.098, 0.619, 2.891], [5.523, 9.319, 7.047], [8.412, 6.193, 8.035], [7.482, 6.417, 3.881], [9.238, 4.072, 3.244], [4.841, 7.182, 4.264], [8.807, 4.053, 0.102], [0.483, 7.28, 6.659], [4.656, 7.734, 9.355], [5.103, 0.881, 0.782], [6.019, 1.962, 7.148], [0.527, 2.589, 2.097]], "O": [[3.09, 9.512, 0.889], [7.565, 7.864, 6.143], [1.233, 0.051, 8.431], [6.819, 9.09, 3.97], [4.427, 2.613, 9.177], [7.694, 8.705, 8.644], [9.703, 7.44, 9.986], [3.997, 0.257, 8.565], [0.508, 4.789, 7.391]], "Si": [[1.171, 6.338, 2.764], [9.669, 1.084, 1.229], [7.232, 4.781, 10.124], [7.573, 1.899, 6.436], [3.617, 6.335, 9.602], [9.714, 5.955, 6.966], [3.185, 6.951, 4.702], [2.215, 2.089, 1.826], [8.251, 7.302, 9.291], [2.006, 7.116, 7.452], [4.786, 4.451, 1.491], [5.587, 7.259, 0.502], [6.557, 1.973, 1.077], [4.323, 8.841, 8.141], [8.951, 5.485, 4.221], [7.297, 5.232, 7.074], [5.427, 8.516, 3.414], [2.722, 2.508, 5.617], [1.855, 9.996, 6.967], [1.098, 1.433, 9.238], [4.186, 5.086, 6.847], [6.033, 2.764, 8.602], [4.504, 9.828, 1.67], [1.601, 9.428, 1.726], [5.493, 2.883, 4.049], [7.21, 9.141, 7.114], [0.499, 8.102, 5.064], [8.654, 2.613, 9.246], [9.387, 0.025, 5.265], [9.842, 4.105, 1.534], [3.922, 1.193, 9.922], [0.283, 3.21, 6.988], [5.924, 5.87, 4.442], [0.835, 6.865, 0.314], [2.852, 10.047, 4.206], [7.867, 8.002, 4.536], [3.408, 4.252, 3.434], [7.68, 1.838, 3.446], [10.243, 2.72, 3.869]]}}, "run_times": ["melt and quench on the learned potential PET-MAD-S 1.6 (with VASP's single points, to correct its pressure), 6 runs (98 to 100 atoms): 6,793 to 10,502 s each on 4 vCPUs (AMD EPYC).", "r²SCAN+rVV10 relaxation in VASP, 6 runs (98 to 100 atoms): 164 to 418 s each on 16 vCPUs (AMD EPYC, Intel Xeon).", "r²SCAN response to a field in VASP, 4 runs (98 to 100 atoms): 452 to 946 s each on 16 vCPUs (AMD EPYC, Intel Xeon).", "r²SCAN+rVV10 force constants in VASP, 4 runs (98 to 100 atoms): 332 to 549 s each on 16 vCPUs (AMD EPYC, Intel Xeon).", "r²SCAN+rVV10 elastic constants in VASP, 6 runs (98 to 100 atoms): 464 to 794 s each on 16 vCPUs (AMD EPYC, Intel Xeon).", "HSE06 levels in VASP, 4 runs (98 to 100 atoms): 92 to 122 s each on 16 vCPUs (AMD EPYC, Intel Xeon).", "r²SCAN optical spectrum in VASP, 4 runs (98 to 100 atoms): 408 to 471 s each on 16 vCPUs (AMD EPYC)."]}